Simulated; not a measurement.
{"formula": "Ag3SI", "space_group": "R3", "property": "lattice thermal conductivity", "of": {"temperature_K": 600}, "method": {"name": "the phonons' Boltzmann equation by relaxation times, with three-phonon and isotope scattering, and wave-like tunnelling between branches, on forces from r²SCAN", "program": "The DFT code and phono3py 4.13, with our own scripts for the force constants", "known_error": "In our tests near 300 K, some in PBEsol, crystals that were too anharmonic for this method or had imaginary modes came out at 0.3 to 4 times the measured value."}, "notes": ["Wavevectors q are in the reciprocal axes of the conventional cell.", "The values leave out spin–orbit coupling.", "The remaining notes are on the crystal's structure and ground state.", "A real form can lie above another if it is made at high pressure or temperature. DFT can also misrank two forms, as r²SCAN puts rutile above anatase, and hcp Co above bcc.", "r²SCAN puts Cu's and Ag's filled d levels too high, so such a compound's gap is typically 0.6 to 1.1 eV too narrow, and can close.", "With spin–orbit coupling a gap in r²SCAN is usually too narrow, so it needn't be nearer the real one than the gap without."], "caution": "Some of these results are doubtful; see the notes after them.", "values": {"conductivity_W_per_m_K": null}, "structure": {"cell": {"a": 6.919, "c": 8.551}, "sites": [["Ag", "9b", 0.0536, 0.4614, 0], ["S", "3a", 0, 0, 0.5562], ["I", "3a", 0, 0, 0.0146]], "relaxed_in": "r²SCAN", "starting_structure": "a measured one from the Crystallography Open Database"}, "ground_state": {"method": "r²SCAN", "program": "dft", "energy_above_hull_meV_per_atom": 31, "magnetic_order": "none"}, "notes_on_the_results": {"notes": ["The conductivity isn't settled, since the fitted force constants give imaginary phonons, among them one of 3i cm⁻¹ at q = (0, 1/2, 1) (in the Brillouin zone of R3), with 94% of its kinetic energy on Ag, which may be the fit's error or a real instability.", "With the imaginary modes simply left out, phono3py gives 0.21 W/(m K) at 600 K, as a mean over directions, with principal values from 0.17 to 0.22. That is by relaxation times and tunnelling, and without four-phonon scattering. It may be far off, and counts as no value. In our test in DFT, five real crystals with modes of up to 110i cm⁻¹ came out at 0.3 to 1.9 times their measured conductivities.", "Its harmonic spectrum, by frozen waves, leaves it unsettled whether any mode is imaginary. The lowest came out at 7i cm⁻¹ at q = (0, 1/2, 1).", "The remaining notes are on the crystal's structure and ground state.", "Another structure of this formula, one from the Materials Project in space group P2_1, lies 10 meV per atom below the crystal."]}, "run_times": {"this_property": ["Drawing of randomly displaced supercells: 2 s on 4 vCPUs (AMD EPYC).", "r²SCAN single point, 230 runs: from 10 s (20 atoms, 2×2×2 k-mesh) to 50 s (30 atoms, 12 k-points) on 4 vCPUs, summing to 99 min.", "r²SCAN single point, 12 runs (30 atoms): from 8 s (16 k-points) to 23 s (3×3×3 k-mesh) on 16 vCPUs (AMD EPYC), summing to 3.0 min.", "r²SCAN DFPT permittivity and Born charges with their ground state (5 atoms, 196 k-points, further k-points of its own for the field's response): 30 s on 16 vCPUs (AMD EPYC).", "phono3py, harmonic phonons, after a fit of force constants to given forces (5 atoms, 3,267 q-points): 26 s on 16 vCPUs (AMD EPYC).", "phono3py, phonon Boltzmann transport by relaxation times with three-phonon scattering, after a fit of force constants to given forces (5 atoms, 3,267 q-points): 4.3 min on 16 vCPUs (AMD EPYC).", "Together these used 8.8 vCPU-hours."]}}